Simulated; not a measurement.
{"formula": "SrLa4Al4TiO15", "space_group": "Cmmm", "property": "relaxed structure and formation energy", "method": {"name": "r²SCAN", "program": "dft", "known_error": "On oxides and halides in our tests, it missed measured formation enthalpies by 0.07 eV per atom and volumes by 1% on average. Its competing phases and elements may have used any of our builds. Put on one zero, their energies agreed within 0.13 meV per atom in nine of ten, but about one magnetic run in fifty ended in another state."}, "notes": ["A learned potential took the relaxation's first steps, and DFT finished it. No distortion of lower symmetry was looked for, except any that an order of spins or orbitals brings, so the crystal may be unstable against one.", "The hull is built from a list of measured and predicted phases of these elements, in the same method. Most of those were relaxed by a learned potential and then loosely by DFT, which in a few left the potential's cell as it was.", "In our tests the cohesive energies of 22 transition metals missed by 0.4 eV per atom on average, and a compound carries its elements' errors in proportion.", "A label such as La1 counts that element's sites, in the structure's order.", "The relaxed crystal is itself among the listed phases, one from the Materials Project.", "In a wide-gap oxide of Ti, V, Nb, Ta, Mo or W, the gap in r²SCAN is typically 0 to 15% below the measured edge of absorption, by our tests."], "caution": "Some of these results are doubtful; see the notes after them.", "structure": {"cell": {"a": 5.378, "b": 26.954, "c": 3.822}, "sites": [["Sr", "2a", 0, 0, 0], ["La", "4i", 0, 0.2, 0], ["La", "4i", 0, 0.3973, 0], ["Al", "4j", 0, 0.1013, 0.5], ["Al", "4j", 0, 0.2992, 0.5], ["Ti", "2c", 0.5, 0, 0.5], ["O", "2b", 0.5, 0, 0], ["O", "4f", 0.25, 0.25, 0.5], ["O", "4i", 0, 0.1031, 0], ["O", "4i", 0, 0.2998, 0], ["O", "8q", 0.2485, 0.4478, 0.5], ["O", "8q", 0.2487, 0.3491, 0.5]], "relaxed_in": "r²SCAN", "before_relaxation": {"source": "a calculated one from the Alexandria database", "space_group": "Cmmm", "cell": {"a": 5.416, "b": 27.134, "c": 3.849}, "sites": [["Sr", "2a", 0, 0, 0], ["La", "4i", 0, 0.2, 0], ["La", "4i", 0, 0.3971, 0], ["Al", "4j", 0, 0.1015, 0.5], ["Al", "4j", 0, 0.2992, 0.5], ["Ti", "2c", 0.5, 0, 0.5], ["O", "2b", 0.5, 0, 0], ["O", "4f", 0.25, 0.25, 0.5], ["O", "4i", 0, 0.1036, 0], ["O", "4i", 0, 0.2999, 0], ["O", "8q", 0.2484, 0.4476, 0.5], ["O", "8q", 0.2485, 0.349, 0.5]]}}, "values": {"formation_energy_eV_per_atom": -3.576, "energy_above_hull_meV_per_atom": 9, "cohesive_energy_eV_per_atom": 6.74, "band_gap_eV": 3.09, "density_g_per_cm3": 6.23, "volume_Å3_per_atom": 11.08, "magnetic_order": "none", "dimensions_of_bonding": 3, "is_polar": false, "nearest_neighbours_Å": {"Al–O": 1.89, "Ti–O": 1.91, "La–O": 2.61, "Sr–O": 2.69}, "neighbours": {"Sr": "12 O (2 at 2.69, 8 at 2.73 and 2 at 2.78 Å) [SrO₁₂ cuboctahedron]", "La1 and La2": "12 O at 2.61 to 2.77 Å [LaO₁₂ cuboctahedron]", "Al1 and Al2": "6 O at 1.89 to 1.91 Å [AlO₆ octahedron]", "Ti": "6 O (2 at 1.91 and 4 at 1.94 Å) [TiO₆ octahedron]", "O1": "2 Ti at 1.91 Å (180° apart), 2 Sr at 2.69 Å and 2 La at 2.77 Å", "O2, O4 and O6": "2 Al at 1.89 to 1.91 Å (179 to 180° apart) and 4 La at 2.63 to 2.70 Å", "O3": "2 Al at 1.91 Å (177° apart), 3 La (1 at 2.61 and 2 at 2.69 Å) and 1 Sr at 2.78 Å", "O5": "1 Al at 1.89 Å, 1 Ti at 1.94 Å (Al–O–Ti 178°), 2 La at 2.70 Å and 2 Sr at 2.73 Å"}, "shortest_distances_of_other_pairs_Å": {"La–Al": 3.26, "Sr–Ti": 3.3, "Sr–Al": 3.33, "La–Ti": 3.36, "La–La": 3.76, "Al–Al": 3.78, "Sr–Sr": 3.82, "Ti–Ti": 3.82, "Al–Ti": 3.83, "Sr–La": 3.86}, "lowest_mixture_of_other_formulas": [{"formula": "LaAlO3", "space_group": "R-3c", "share_of_atoms": 0.8, "formation_energy_eV_per_atom": -3.617, "structure_is_from": "the Materials Project"}, {"formula": "SrTiO3", "space_group": "I4/mcm", "share_of_atoms": 0.2, "formation_energy_eV_per_atom": -3.454, "structure_is_from": "the Materials Project"}], "energy_above_that_mixture_meV_per_atom": 9}, "notes_on_the_results": {"notes": ["Through its 12 O, Sr shares faces with 2 Sr, 4 La, 4 Al and 4 Ti, and corners with 2 Sr and 10 La. Through its 12 O, La1 shares faces with 6 La and 8 Al, and corners with 1 Sr and 11 La. Through its 12 O, La2 shares faces with 2 Sr, 4 La, 6 Al and 2 Ti, and corners with 4 Sr and 8 La. Through its 6 O, Al1 shares faces with 2 Sr and 6 La, and corners with 4 Al (Al–O–Al 177 to 180°) and 2 Ti. Through its 6 O, Al2 shares faces with 8 La, and corners with 6 Al (Al–O–Al 179 to 180°). Through its 6 O, Ti shares faces with 4 Sr and 4 La, and corners with 4 Al and 2 Ti (Ti–O–Ti 180°).", "The formation energy is relative to fcc Sr (ferromagnetic in r²SCAN, unlike the real metal; the moments lower that metal by about 8 meV per Sr atom), double hcp La, fcc Al, ω-Ti (lower in r²SCAN than its usual form) and O₂ molecules.", "Another structure of this formula, one from the Materials Project in space group Pmma, lies 1 meV per atom below the crystal, which counts as a tie, and has nearly the same volume.", "No moments survive from a start with parallel spins.", "Whether the band gap is direct is left open, since the calculated cell is nearly 5 copies of a smaller one, whose bands it folds together."]}, "run_times": {"relaxation_and_ground_state": ["The learned potential PET-MAD, first guess at the structure, which DFT may not use (25 atoms): 11 s on 4 vCPUs (Intel Xeon).", "r²SCAN single point (25 atoms, 30 k-points, spin-polarised): 29 s on 4 vCPUs (AMD EPYC).", "r²SCAN single point (25 atoms, 140 k-points): 8 s on 16 vCPUs (AMD EPYC).", "r²SCAN relaxation (25 atoms, 30 k-points, 6 steps): 14 s on 16 vCPUs (AMD EPYC).", "r²SCAN single point with band energies (25 atoms, 30 k-points, bands at 58 k-points): 10 s on 16 vCPUs (AMD EPYC).", "r²SCAN single point with band energies (25 atoms, 30 k-points, bands at 12 k-points): 19 s on 4 vCPUs (AMD EPYC).", "Together these used 12 vCPU-minutes."]}}